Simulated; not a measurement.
{"material": "amorphous Zr₀.₇La₀.₃O₁.₈₅ on 4H-SiC", "family": "amorphous insulators on GaN and silicon carbide", "design": {"channel": "4H-SiC", "host": "Zr", "guest": "La", "share": 0.3, "nitrogen": 0}, "what": "one periodic stack of amorphous Zr₀.₇La₀.₃O₁.₈₅ and 4H-SiC(0001), with two interfaces", "formula": "La10Zr23C120H24O73Si120", "method": "Quenched from the melt with the learned potential PET-MAD, and partly relaxed in r²SCAN with the channel's inner planes held. The barriers use this stack's line-up, HSE06 edges for the channel, and dielectric-dependent PBE0 edges for the vibrating glass. The channel is two mirrored halves, whose backs are capped with hydrogen and face each other across a gap.", "check_against_measurements": {"summary": "Barriers for holes were compared with 18 photoemission values from three groups, mostly of simple oxides on GaN. A change of insulator within one group's values was 0.63 eV off, against 1.03 eV for predicting no change, but among the metal oxides alone it was hardly better than predicting no change. Barriers for electrons failed the same check (1.6 eV off, no better than no change), and oxynitrides, the interface's own dipole and the other properties are unchecked.", "properties": {"barrier for holes": {"bar": "missed, with an error in a change of 0.63 eV, where 0.5 was allowed and predicting no change gives 1.03", "least_change_taken_as_resolved": "0.65 eV"}}, "failed": {"barrier for electrons": "an error in a change of 1.63 eV, against a bar of 0.50 and 1.60 for predicting no change"}}, "known_limit": "Against 12 measured cases on GaN and SiC, ten of this method's conduction edges were within about 0.8 eV, as often high as low. MgO's was about 3 eV too low, and that of an oxide of Al and Ti 1.5 eV too high. So a change in the barrier for electrons between insulators was no better than predicting none.", "caveats": ["By our own rule, a cell is partly crystallised if its cations' strongest Bragg peak is over half a perfect crystal's. Glassy ones have 0.15 to 0.4 of it, and some lie between.", "The hybrid's gaps of these glasses can miss those of real films by about 2 eV either way. Silica's is 9.9 eV against a measured 8.9 (Afanas'ev and Stesmans, 2000), and MgO's barriers on GaN are 2.3 eV for holes and 0.1 for electrons, against a measured 1.2 and 2.8 (Supardan and colleagues, 2019)."], "quench_ps": 13.8, "partly_crystallised": false, "strongest_bragg_peak_of_the_cations": 0.306, "barriers_ev": {"electrons": 0.31, "holes": 2.285}, "r2scan_gap_at_one_k_point_ev": 2.548, "largest_force_left_ev_angstrom": 0.037, "structure_from_learned_potential": {"lattice_angstrom": [[9.228, 5.328, 0.0], [-9.228, 5.328, 0.0], [0.0, 0.0, 44.318]], "sites_fractional": [["Si", 0.9998, 0.5047, 0.6176], ["Si", 0.169, 0.8398, 0.6194], ["Si", 0.9993, 0.0014, 0.6186], ["Si", 0.1704, 0.344, 0.6175], ["Si", 0.335, 0.6735, 0.6174], ["Si", 0.3325, 0.1708, 0.6193], ["Si", 0.5012, 0.5041, 0.6191], ["Si", 0.667, 0.8375, 0.6182], ["Si", 0.501, 0.0054, 0.6199], ["Si", 0.6649, 0.337, 0.6182], ["Si", 0.832, 0.6711, 0.619], ["Si", 0.8403, 0.1704, 0.6189], ["C", 0.1674, 0.6721, 0.6043], ["C", 0.3354, 0.0053, 0.6047], ["C", 0.1656, 0.1711, 0.6052], ["C", 0.337, 0.5071, 0.604], ["C", 0.5018, 0.8397, 0.6046], ["C", 0.4984, 0.3362, 0.6043], ["C", 0.6663, 0.6705, 0.6044], ["C", 0.8344, 0.002, 0.6042], ["C", 0.6701, 0.1702, 0.6057], ["C", 0.8322, 0.5041, 0.6047], ["C", 0.0008, 0.8362, 0.6049], ["C", 0.0017, 0.3384, 0.6037], ["Si", 0.1668, 0.6679, 0.5616], ["Si", 0.3339, 0.001, 0.562], ["Si", 0.1664, 0.1671, 0.5619], ["Si", 0.3342, 0.5012, 0.5614], ["Si", 0.5003, 0.8347, 0.5617], ["Si", 0.4995, 0.3336, 0.5617], ["Si", 0.6664, 0.6671, 0.5617], ["Si", 0.8335, 0.0002, 0.5616], ["Si", 0.667, 0.167, 0.5622], ["Si", 0.8329, 0.5008, 0.5617], ["Si", 0.0001, 0.8338, 0.5619], ["Si", 0.0001, 0.334, 0.5614], ["C", 0.1667, 0.5, 0.5475], ["C", 0.3333, 0.8333, 0.5475], ["C", 0.1667, 1.0, 0.5475], ["C", 0.3333, 0.3333, 0.5475], ["C", 0.5, 0.6667, 0.5475], ["C", 0.5, 0.1667, 0.5475], ["C", 0.6667, 0.5, 0.5475], ["C", 0.8333, 0.8333, 0.5475], ["C", 0.6667, 1.0, 0.5475], ["C", 0.8333, 0.3333, 0.5475], ["C", 0.0, 0.6667, 0.5475], ["C", 0.0, 0.1667, 0.5475], ["Si", 0.1667, 0.5, 0.5047], ["Si", 0.3333, 0.8333, 0.5047], ["Si", 0.1667, 1.0, 0.5047], ["Si", 0.3333, 0.3333, 0.5047], ["Si", 0.5, 0.6667, 0.5047], ["Si", 0.5, 0.1667, 0.5047], ["Si", 0.6667, 0.5, 0.5047], ["Si", 0.8333, 0.8333, 0.5047], ["Si", 0.6667, 1.0, 0.5047], ["Si", 0.8333, 0.3333, 0.5047], ["Si", 0.0, 0.6667, 0.5047], ["Si", 0.0, 0.1667, 0.5047], ["C", 0.1667, 0.6667, 0.4905], ["C", 0.3333, 0.0, 0.4905], ["C", 0.1667, 0.1667, 0.4905], ["C", 0.3333, 0.5, 0.4905], ["C", 0.5, 0.8333, 0.4905], ["C", 0.5, 0.3333, 0.4905], ["C", 0.6667, 0.6667, 0.4905], ["C", 0.8333, 0.0, 0.4905], ["C", 0.6667, 0.1667, 0.4905], ["C", 0.8333, 0.5, 0.4905], ["C", 0.0, 0.8333, 0.4905], ["C", 0.0, 0.3333, 0.4905], ["Si", 0.1667, 0.6667, 0.4479], ["Si", 0.3333, 0.0, 0.4479], ["Si", 0.1667, 0.1667, 0.4479], ["Si", 0.3333, 0.5, 0.4479], ["Si", 0.5, 0.8333, 0.4479], ["Si", 0.5, 0.3333, 0.4479], ["Si", 0.6667, 0.6667, 0.4479], ["Si", 0.8333, 0.0, 0.4479], ["Si", 0.6667, 0.1667, 0.4479], ["Si", 0.8333, 0.5, 0.4479], ["Si", 0.0, 0.8333, 0.4479], ["Si", 0.0, 0.3333, 0.4479], ["C", 1.0, 0.5, 0.4338], ["C", 0.1667, 0.8333, 0.4338], ["C", 0.0, 0.0, 0.4338], ["C", 0.1667, 0.3333, 0.4338], ["C", 0.3333, 0.6667, 0.4338], ["C", 0.3333, 0.1667, 0.4338], ["C", 0.5, 0.5, 0.4338], ["C", 0.6667, 0.8333, 0.4338], ["C", 0.5, 1.0, 0.4338], ["C", 0.6667, 0.3333, 0.4338], ["C", 0.8333, 0.6667, 0.4338], ["C", 0.8333, 0.1667, 0.4338], ["Si", 1.0, 0.5, 0.3911], ["Si", 0.1667, 0.8333, 0.3911], ["Si", 0.0, 0.0, 0.3911], ["Si", 0.1667, 0.3333, 0.3911], ["Si", 0.3333, 0.6667, 0.3911], ["Si", 0.3333, 0.1667, 0.3911], ["Si", 0.5, 0.5, 0.3911], ["Si", 0.6667, 0.8333, 0.3911], ["Si", 0.5, 1.0, 0.3911], ["Si", 0.6667, 0.3333, 0.3911], ["Si", 0.8333, 0.6667, 0.3911], ["Si", 0.8333, 0.1667, 0.3911], ["C", 0.1667, 0.6667, 0.3769], ["C", 0.3333, 0.0, 0.3769], ["C", 0.1667, 0.1667, 0.3769], ["C", 0.3333, 0.5, 0.3769], ["C", 0.5, 0.8333, 0.3769], ["C", 0.5, 0.3333, 0.3769], ["C", 0.6667, 0.6667, 0.3769], ["C", 0.8333, 0.0, 0.3769], ["C", 0.6667, 0.1667, 0.3769], ["C", 0.8333, 0.5, 0.3769], ["C", 0.0, 0.8333, 0.3769], ["C", 0.0, 0.3333, 0.3769], ["H", 0.1667, 0.6667, 0.3527], ["H", 0.3333, 0.0, 0.3527], ["H", 0.1667, 0.1667, 0.3527], ["H", 0.3333, 0.5, 0.3527], ["H", 0.5, 0.8333, 0.3527], ["H", 0.5, 0.3333, 0.3527], ["H", 0.6667, 0.6667, 0.3527], ["H", 0.8333, 0.0, 0.3527], ["H", 0.6667, 0.1667, 0.3527], ["H", 0.8333, 0.5, 0.3527], ["H", 0.0, 0.8333, 0.3527], ["H", 0.0, 0.3333, 0.3527], ["Si", 0.0029, 0.502, 0.9994], ["Si", 0.1661, 0.8313, 0.0008], ["Si", 0.0017, 0.9997, 0.9992], ["Si", 0.1723, 0.3357, 0.9989], ["Si", 0.3371, 0.6697, 0.9997], ["Si", 0.3346, 0.1639, 0.9996], ["Si", 0.5014, 0.4996, 0.9989], ["Si", 0.6679, 0.8346, 0.9981], ["Si", 0.5013, 0.0004, 0.0002], ["Si", 0.6714, 0.3363, 0.0005], ["Si", 0.8335, 0.6684, 0.9991], ["Si", 0.8343, 0.1671, 0.9993], ["C", 0.1682, 0.6664, 0.0142], ["C", 0.3338, 0.9992, 0.0142], ["C", 0.169, 0.1674, 0.0132], ["C", 0.3357, 0.5007, 0.0135], ["C", 0.5031, 0.8355, 0.0138], ["C", 0.5013, 0.3323, 0.0132], ["C", 0.6667, 0.6669, 0.0131], ["C", 0.8356, 0.001, 0.0131], ["C", 0.6692, 0.1683, 0.0139], ["C", 0.8362, 0.5028, 0.0139], ["C", 0.9996, 0.8338, 0.0138], ["C", 0.0034, 0.3341, 0.0128], ["Si", 0.1668, 0.6665, 0.0568], ["Si", 0.3334, 0.9999, 0.0569], ["Si", 0.1669, 0.1669, 0.0565], ["Si", 0.3337, 0.5, 0.0565], ["Si", 0.5007, 0.8337, 0.0565], ["Si", 0.5001, 0.3331, 0.0565], ["Si", 0.6665, 0.6668, 0.0562], ["Si", 0.8336, 0.0, 0.0563], ["Si", 0.6673, 0.1668, 0.0568], ["Si", 0.834, 0.5008, 0.0567], ["Si", 0.9994, 0.8333, 0.0567], ["Si", 0.0009, 0.3335, 0.0563], ["C", 0.1667, 0.5, 0.0709], ["C", 0.3333, 0.8333, 0.0709], ["C", 0.1667, 1.0, 0.0709], ["C", 0.3333, 0.3333, 0.0709], ["C", 0.5, 0.6667, 0.0709], ["C", 0.5, 0.1667, 0.0709], ["C", 0.6667, 0.5, 0.0709], ["C", 0.8333, 0.8333, 0.0709], ["C", 0.6667, 1.0, 0.0709], ["C", 0.8333, 0.3333, 0.0709], ["C", 0.0, 0.6667, 0.0709], ["C", 0.0, 0.1667, 0.0709], ["Si", 0.1667, 0.5, 0.1136], ["Si", 0.3333, 0.8333, 0.1136], ["Si", 0.1667, 1.0, 0.1136], ["Si", 0.3333, 0.3333, 0.1136], ["Si", 0.5, 0.6667, 0.1136], ["Si", 0.5, 0.1667, 0.1136], ["Si", 0.6667, 0.5, 0.1136], ["Si", 0.8333, 0.8333, 0.1136], ["Si", 0.6667, 1.0, 0.1136], ["Si", 0.8333, 0.3333, 0.1136], ["Si", 0.0, 0.6667, 0.1136], ["Si", 0.0, 0.1667, 0.1136], ["C", 0.1667, 0.6667, 0.1279], ["C", 0.3333, 0.0, 0.1279], ["C", 0.1667, 0.1667, 0.1279], ["C", 0.3333, 0.5, 0.1279], ["C", 0.5, 0.8333, 0.1279], ["C", 0.5, 0.3333, 0.1279], ["C", 0.6667, 0.6667, 0.1279], ["C", 0.8333, 0.0, 0.1279], ["C", 0.6667, 0.1667, 0.1279], ["C", 0.8333, 0.5, 0.1279], ["C", 0.0, 0.8333, 0.1279], ["C", 0.0, 0.3333, 0.1279], ["Si", 0.1667, 0.6667, 0.1705], ["Si", 0.3333, 0.0, 0.1705], ["Si", 0.1667, 0.1667, 0.1705], ["Si", 0.3333, 0.5, 0.1705], ["Si", 0.5, 0.8333, 0.1705], ["Si", 0.5, 0.3333, 0.1705], ["Si", 0.6667, 0.6667, 0.1705], ["Si", 0.8333, 0.0, 0.1705], ["Si", 0.6667, 0.1667, 0.1705], ["Si", 0.8333, 0.5, 0.1705], ["Si", 0.0, 0.8333, 0.1705], ["Si", 0.0, 0.3333, 0.1705], ["C", 1.0, 0.5, 0.1845], ["C", 0.1667, 0.8333, 0.1845], ["C", 0.0, 0.0, 0.1845], ["C", 0.1667, 0.3333, 0.1845], ["C", 0.3333, 0.6667, 0.1845], ["C", 0.3333, 0.1667, 0.1845], ["C", 0.5, 0.5, 0.1845], ["C", 0.6667, 0.8333, 0.1845], ["C", 0.5, 1.0, 0.1845], ["C", 0.6667, 0.3333, 0.1845], ["C", 0.8333, 0.6667, 0.1845], ["C", 0.8333, 0.1667, 0.1845], ["Si", 1.0, 0.5, 0.2273], ["Si", 0.1667, 0.8333, 0.2273], ["Si", 0.0, 0.0, 0.2273], ["Si", 0.1667, 0.3333, 0.2273], ["Si", 0.3333, 0.6667, 0.2273], ["Si", 0.3333, 0.1667, 0.2273], ["Si", 0.5, 0.5, 0.2273], ["Si", 0.6667, 0.8333, 0.2273], ["Si", 0.5, 1.0, 0.2273], ["Si", 0.6667, 0.3333, 0.2273], ["Si", 0.8333, 0.6667, 0.2273], ["Si", 0.8333, 0.1667, 0.2273], ["C", 0.1667, 0.6667, 0.2415], ["C", 0.3333, 0.0, 0.2415], ["C", 0.1667, 0.1667, 0.2415], ["C", 0.3333, 0.5, 0.2415], ["C", 0.5, 0.8333, 0.2415], ["C", 0.5, 0.3333, 0.2415], ["C", 0.6667, 0.6667, 0.2415], ["C", 0.8333, 0.0, 0.2415], ["C", 0.6667, 0.1667, 0.2415], ["C", 0.8333, 0.5, 0.2415], ["C", 0.0, 0.8333, 0.2415], ["C", 0.0, 0.3333, 0.2415], ["H", 0.1667, 0.6667, 0.2656], ["H", 0.3333, 0.0, 0.2656], ["H", 0.1667, 0.1667, 0.2656], ["H", 0.3333, 0.5, 0.2656], ["H", 0.5, 0.8333, 0.2656], ["H", 0.5, 0.3333, 0.2656], ["H", 0.6667, 0.6667, 0.2656], ["H", 0.8333, 0.0, 0.2656], ["H", 0.6667, 0.1667, 0.2656], ["H", 0.8333, 0.5, 0.2656], ["H", 0.0, 0.8333, 0.2656], ["H", 0.0, 0.3333, 0.2656], ["O", 0.4906, 0.4347, 0.7299], ["O", 0.6503, 0.0751, 0.8999], ["La", 0.7262, 0.278, 0.7965], ["Zr", 0.3245, 0.0064, 0.6855], ["O", 0.9981, 0.5139, 0.7826], ["Zr", 0.0313, 0.9401, 0.751], ["O", 0.1791, 0.3321, 0.9602], ["O", 0.1594, 0.8328, 0.964], ["O", 0.8376, 0.909, 0.7707], ["O", 0.0124, 0.6698, 0.836], ["O", 0.3538, 0.8532, 0.7058], ["O", 0.6406, 0.7409, 0.711], ["O", 0.9497, 0.1834, 0.7861], ["O", 0.8626, 0.171, 0.6556], ["Zr", 0.161, 0.5479, 0.6848], ["O", 0.836, 0.168, 0.9617], ["O", 0.6659, 0.8407, 0.6558], ["O", 0.3256, 0.1667, 0.6564], ["O", 0.7577, 0.473, 0.7091], ["O", 0.0251, 0.6156, 0.9064], ["Zr", 0.9019, 0.5887, 0.7435], ["La", 0.7246, 0.779, 0.9173], ["O", 0.557, 0.7671, 0.8795], ["Zr", 0.8451, 0.2179, 0.8757], ["Zr", 0.3713, 0.3378, 0.9305], ["O", 0.4876, 0.2526, 0.9084], ["O", 0.641, 0.0042, 0.78], ["O", 0.0075, 0.7717, 0.7735], ["La", 0.3998, 0.9225, 0.7577], ["O", 0.1785, 0.9655, 0.8524], ["Zr", 0.9922, 0.1676, 0.9352], ["O", 0.1757, 0.1564, 0.9117], ["O", 0.9194, 0.0204, 0.7142], ["O", 0.5046, 0.0154, 0.9635], ["O", 0.6565, 0.3384, 0.6551], ["Zr", 0.7911, 0.0581, 0.747], ["Zr", 0.3528, 0.2362, 0.7476], ["O", 0.1783, 0.3621, 0.6547], ["O", 0.9033, 0.9128, 0.8379], ["O", 0.4976, 0.004, 0.6577], ["Zr", 0.5969, 0.168, 0.9328], ["O", 0.1979, 0.2218, 0.7182], ["La", 0.4333, 0.5653, 0.8521], ["La", 0.5011, 0.6205, 0.7575], ["O", 0.8241, 0.6834, 0.6558], ["O", 0.2015, 0.4759, 0.8191], ["Zr", 0.768, 0.9551, 0.8135], ["O", 0.0274, 0.3379, 0.7024], ["Zr", 0.0595, 0.0575, 0.8692], ["Zr", 0.1724, 0.6536, 0.8113], ["O", 0.3371, 0.6697, 0.9635], ["O", 0.4596, 0.1683, 0.7788], ["Zr", 0.1394, 0.2665, 0.8103], ["Zr", 0.8494, 0.5237, 0.9333], ["La", 0.2033, 0.5611, 0.9247], ["O", 0.6731, 0.836, 0.9617], ["Zr", 0.6402, 0.3692, 0.8723], ["O", 0.3467, 0.604, 0.7118], ["La", 0.8159, 0.6707, 0.8145], ["O", 0.3561, 0.4674, 0.9014], ["O", 0.8319, 0.6655, 0.9617], ["O", 0.7184, 0.5532, 0.9022], ["O", 0.8866, 0.0388, 0.8988], ["O", 0.819, 0.2608, 0.7453], ["O", 0.1792, 0.8559, 0.6563], ["O", 0.3074, 0.3793, 0.7747], ["O", 0.2379, 0.0037, 0.7311], ["O", 0.0705, 0.5872, 0.7214], ["O", 0.7092, 0.0667, 0.8404], ["La", 0.7532, 0.2467, 0.6916], ["O", 0.6145, 0.7431, 0.8114], ["O", 0.6839, 0.343, 0.9627], ["O", 0.5049, 0.1787, 0.8437], ["O", 0.2582, 0.7024, 0.8576], ["O", 0.2912, 0.9116, 0.9041], ["O", 0.3297, 0.1554, 0.9615], ["O", 0.5051, 0.501, 0.656], ["O", 0.0139, 0.8712, 0.9005], ["O", 0.6107, 0.4935, 0.8431], ["O", 0.1761, 0.1, 0.7837], ["O", 0.7387, 0.4987, 0.7754], ["O", 0.929, 0.7728, 0.7189], ["Zr", 0.5008, 0.7999, 0.689], ["Zr", 0.1129, 0.7693, 0.8744], ["O", 0.337, 0.6798, 0.6548], ["O", 0.6344, 0.9933, 0.7152], ["O", 0.9911, 0.9983, 0.6567], ["O", 0.8, 0.3526, 0.8489], ["Zr", 0.3229, 0.0897, 0.8189], ["La", 0.1112, 0.4258, 0.7525], ["La", 0.4789, 0.9308, 0.8651], ["O", 0.3061, 0.8901, 0.8086], ["O", 0.0162, 0.3233, 0.9062], ["O", 0.4929, 0.4832, 0.9618], ["O", 0.012, 0.0058, 0.9613], ["Zr", 0.5655, 0.4116, 0.6894], ["O", 0.7706, 0.3372, 0.9069], ["O", 0.2514, 0.2233, 0.841], ["O", 0.006, 0.5083, 0.6544], ["Zr", 0.0701, 0.1907, 0.6837], ["Zr", 0.1795, 0.9706, 0.9325], ["Zr", 0.8251, 0.822, 0.6863], ["O", 0.4834, 0.2035, 0.7073], ["O", 0.9992, 0.1985, 0.8485], ["O", 0.3067, 0.6769, 0.7734], ["O", 0.0001, 0.5037, 0.9622]]}, "structure_after_r2scan": {"lattice_angstrom": [[9.228, 5.328, 0.0], [-9.228, 5.328, 0.0], [0.0, 0.0, 44.318]], "sites_fractional": [["Si", 0.9981, 0.5018, 0.6178], ["Si", 0.1668, 0.8368, 0.6191], ["Si", 0.9974, 0.9982, 0.6186], ["Si", 0.1689, 0.3406, 0.6178], ["Si", 0.3328, 0.6695, 0.6175], ["Si", 0.3326, 0.169, 0.6195], ["Si", 0.5003, 0.5014, 0.619], ["Si", 0.665, 0.8344, 0.6182], ["Si", 0.4994, 0.0019, 0.6201], ["Si", 0.6639, 0.3341, 0.6182], ["Si", 0.8311, 0.6687, 0.6188], ["Si", 0.8387, 0.1676, 0.6191], ["C", 0.1659, 0.6693, 0.6044], ["C", 0.3344, 0.0031, 0.6049], ["C", 0.1649, 0.1685, 0.6056], ["C", 0.3354, 0.5038, 0.6042], ["C", 0.4997, 0.8364, 0.6047], ["C", 0.498, 0.334, 0.6043], ["C", 0.6653, 0.6682, 0.6043], ["C", 0.8327, 0.9995, 0.6043], ["C", 0.6686, 0.1674, 0.6058], ["C", 0.8312, 0.5016, 0.6047], ["C", 0.9997, 0.8341, 0.6047], ["C", 0.0005, 0.3358, 0.6039], ["Si", 0.1665, 0.6673, 0.5617], ["Si", 0.3339, 0.0007, 0.5621], ["Si", 0.1662, 0.1667, 0.5621], ["Si", 0.3339, 0.5006, 0.5616], ["Si", 0.4999, 0.8341, 0.5618], ["Si", 0.4994, 0.3332, 0.5618], ["Si", 0.6662, 0.6667, 0.5617], ["Si", 0.8332, 0.9997, 0.5617], ["Si", 0.6669, 0.1664, 0.5623], ["Si", 0.8328, 0.5003, 0.5618], ["Si", 0.9999, 0.8334, 0.5618], ["Si", 0.9999, 0.3335, 0.5616], ["C", 0.1667, 0.5, 0.5475], ["C", 0.3333, 0.8333, 0.5475], ["C", 0.1667, 1.0, 0.5475], ["C", 0.3333, 0.3333, 0.5475], ["C", 0.5, 0.6667, 0.5475], ["C", 0.5, 0.1667, 0.5475], ["C", 0.6667, 0.5, 0.5475], ["C", 0.8333, 0.8333, 0.5475], ["C", 0.6667, 1.0, 0.5475], ["C", 0.8333, 0.3333, 0.5475], ["C", 0.0, 0.6667, 0.5475], ["C", 0.0, 0.1667, 0.5475], ["Si", 0.1667, 0.5, 0.5047], ["Si", 0.3333, 0.8333, 0.5047], ["Si", 0.1667, 1.0, 0.5047], ["Si", 0.3333, 0.3333, 0.5047], ["Si", 0.5, 0.6667, 0.5047], ["Si", 0.5, 0.1667, 0.5047], ["Si", 0.6667, 0.5, 0.5047], ["Si", 0.8333, 0.8333, 0.5047], ["Si", 0.6667, 1.0, 0.5047], ["Si", 0.8333, 0.3333, 0.5047], ["Si", 0.0, 0.6667, 0.5047], ["Si", 0.0, 0.1667, 0.5047], ["C", 0.1667, 0.6667, 0.4905], ["C", 0.3333, 0.0, 0.4905], ["C", 0.1667, 0.1667, 0.4905], ["C", 0.3333, 0.5, 0.4905], ["C", 0.5, 0.8333, 0.4905], ["C", 0.5, 0.3333, 0.4905], ["C", 0.6667, 0.6667, 0.4905], ["C", 0.8333, 0.0, 0.4905], ["C", 0.6667, 0.1667, 0.4905], ["C", 0.8333, 0.5, 0.4905], ["C", 0.0, 0.8333, 0.4905], ["C", 0.0, 0.3333, 0.4905], ["Si", 0.1667, 0.6667, 0.4479], ["Si", 0.3333, 0.0, 0.4479], ["Si", 0.1667, 0.1667, 0.4479], ["Si", 0.3333, 0.5, 0.4479], ["Si", 0.5, 0.8333, 0.4479], ["Si", 0.5, 0.3333, 0.4479], ["Si", 0.6667, 0.6667, 0.4479], ["Si", 0.8333, 0.0, 0.4479], ["Si", 0.6667, 0.1667, 0.4479], ["Si", 0.8333, 0.5, 0.4479], ["Si", 0.0, 0.8333, 0.4479], ["Si", 0.0, 0.3333, 0.4479], ["C", 1.0, 0.5, 0.4338], ["C", 0.1667, 0.8333, 0.4338], ["C", 0.0, 0.0, 0.4338], ["C", 0.1667, 0.3333, 0.4338], ["C", 0.3333, 0.6667, 0.4338], ["C", 0.3333, 0.1667, 0.4338], ["C", 0.5, 0.5, 0.4338], ["C", 0.6667, 0.8333, 0.4338], ["C", 0.5, 1.0, 0.4338], ["C", 0.6667, 0.3333, 0.4338], ["C", 0.8333, 0.6667, 0.4338], ["C", 0.8333, 0.1667, 0.4338], ["Si", 1.0, 0.5, 0.3911], ["Si", 0.1667, 0.8333, 0.3911], ["Si", 0.0, 0.0, 0.3911], ["Si", 0.1667, 0.3333, 0.3911], ["Si", 0.3333, 0.6667, 0.3911], ["Si", 0.3333, 0.1667, 0.3911], ["Si", 0.5, 0.5, 0.3911], ["Si", 0.6667, 0.8333, 0.3911], ["Si", 0.5, 1.0, 0.3911], ["Si", 0.6667, 0.3333, 0.3911], ["Si", 0.8333, 0.6667, 0.3911], ["Si", 0.8333, 0.1667, 0.3911], ["C", 0.1667, 0.6667, 0.3769], ["C", 0.3333, 0.0, 0.3769], ["C", 0.1667, 0.1667, 0.3769], ["C", 0.3333, 0.5, 0.3769], ["C", 0.5, 0.8333, 0.3769], ["C", 0.5, 0.3333, 0.3769], ["C", 0.6667, 0.6667, 0.3769], ["C", 0.8333, 0.0, 0.3769], ["C", 0.6667, 0.1667, 0.3769], ["C", 0.8333, 0.5, 0.3769], ["C", 0.0, 0.8333, 0.3769], ["C", 0.0, 0.3333, 0.3769], ["H", 0.1667, 0.6667, 0.3527], ["H", 0.3333, 0.0, 0.3527], ["H", 0.1667, 0.1667, 0.3527], ["H", 0.3333, 0.5, 0.3527], ["H", 0.5, 0.8333, 0.3527], ["H", 0.5, 0.3333, 0.3527], ["H", 0.6667, 0.6667, 0.3527], ["H", 0.8333, 0.0, 0.3527], ["H", 0.6667, 0.1667, 0.3527], ["H", 0.8333, 0.5, 0.3527], ["H", 0.0, 0.8333, 0.3527], ["H", 0.0, 0.3333, 0.3527], ["Si", 0.001, 0.4989, 0.9996], ["Si", 0.1646, 0.8287, 0.0011], ["Si", 0.0002, 0.9967, 0.9996], ["Si", 0.1699, 0.3325, 0.999], ["Si", 0.3349, 0.6664, 0.9996], ["Si", 0.3322, 0.1609, 1.0], ["Si", 0.4993, 0.4964, 0.9991], ["Si", 0.6664, 0.8314, 0.9982], ["Si", 0.4987, 0.997, 0.0007], ["Si", 0.6691, 0.333, 0.0008], ["Si", 0.8317, 0.6651, 0.9992], ["Si", 0.8318, 0.1638, 0.9995], ["C", 0.1668, 0.664, 0.0143], ["C", 0.332, 0.9965, 0.0145], ["C", 0.1672, 0.165, 0.0135], ["C", 0.334, 0.498, 0.0135], ["C", 0.5013, 0.8324, 0.0138], ["C", 0.4996, 0.3297, 0.0135], ["C", 0.6651, 0.664, 0.0132], ["C", 0.8338, 0.9982, 0.0133], ["C", 0.6672, 0.1653, 0.0141], ["C", 0.8345, 0.4999, 0.014], ["C", 0.998, 0.8308, 0.014], ["C", 0.0013, 0.3312, 0.0129], ["Si", 0.1666, 0.666, 0.0567], ["Si", 0.333, 0.9994, 0.0569], ["Si", 0.1666, 0.1665, 0.0565], ["Si", 0.3333, 0.4995, 0.0564], ["Si", 0.5004, 0.833, 0.0564], ["Si", 0.4998, 0.3326, 0.0565], ["Si", 0.6661, 0.6661, 0.0562], ["Si", 0.8333, 0.9995, 0.0563], ["Si", 0.667, 0.1664, 0.0568], ["Si", 0.8337, 0.5003, 0.0567], ["Si", 0.999, 0.8327, 0.0567], ["Si", 0.0005, 0.3329, 0.0563], ["C", 0.1667, 0.5, 0.0709], ["C", 0.3333, 0.8333, 0.0709], ["C", 0.1667, 1.0, 0.0709], ["C", 0.3333, 0.3333, 0.0709], ["C", 0.5, 0.6667, 0.0709], ["C", 0.5, 0.1667, 0.0709], ["C", 0.6667, 0.5, 0.0709], ["C", 0.8333, 0.8333, 0.0709], ["C", 0.6667, 1.0, 0.0709], ["C", 0.8333, 0.3333, 0.0709], ["C", 0.0, 0.6667, 0.0709], ["C", 0.0, 0.1667, 0.0709], ["Si", 0.1667, 0.5, 0.1136], ["Si", 0.3333, 0.8333, 0.1136], ["Si", 0.1667, 1.0, 0.1136], ["Si", 0.3333, 0.3333, 0.1136], ["Si", 0.5, 0.6667, 0.1136], ["Si", 0.5, 0.1667, 0.1136], ["Si", 0.6667, 0.5, 0.1136], ["Si", 0.8333, 0.8333, 0.1136], ["Si", 0.6667, 1.0, 0.1136], ["Si", 0.8333, 0.3333, 0.1136], ["Si", 0.0, 0.6667, 0.1136], ["Si", 0.0, 0.1667, 0.1136], ["C", 0.1667, 0.6667, 0.1279], ["C", 0.3333, 0.0, 0.1279], ["C", 0.1667, 0.1667, 0.1279], ["C", 0.3333, 0.5, 0.1279], ["C", 0.5, 0.8333, 0.1279], ["C", 0.5, 0.3333, 0.1279], ["C", 0.6667, 0.6667, 0.1279], ["C", 0.8333, 0.0, 0.1279], ["C", 0.6667, 0.1667, 0.1279], ["C", 0.8333, 0.5, 0.1279], ["C", 0.0, 0.8333, 0.1279], ["C", 0.0, 0.3333, 0.1279], ["Si", 0.1667, 0.6667, 0.1705], ["Si", 0.3333, 0.0, 0.1705], ["Si", 0.1667, 0.1667, 0.1705], ["Si", 0.3333, 0.5, 0.1705], ["Si", 0.5, 0.8333, 0.1705], ["Si", 0.5, 0.3333, 0.1705], ["Si", 0.6667, 0.6667, 0.1705], ["Si", 0.8333, 0.0, 0.1705], ["Si", 0.6667, 0.1667, 0.1705], ["Si", 0.8333, 0.5, 0.1705], ["Si", 0.0, 0.8333, 0.1705], ["Si", 0.0, 0.3333, 0.1705], ["C", 1.0, 0.5, 0.1845], ["C", 0.1667, 0.8333, 0.1845], ["C", 0.0, 0.0, 0.1845], ["C", 0.1667, 0.3333, 0.1845], ["C", 0.3333, 0.6667, 0.1845], ["C", 0.3333, 0.1667, 0.1845], ["C", 0.5, 0.5, 0.1845], ["C", 0.6667, 0.8333, 0.1845], ["C", 0.5, 1.0, 0.1845], ["C", 0.6667, 0.3333, 0.1845], ["C", 0.8333, 0.6667, 0.1845], ["C", 0.8333, 0.1667, 0.1845], ["Si", 1.0, 0.5, 0.2273], ["Si", 0.1667, 0.8333, 0.2273], ["Si", 0.0, 0.0, 0.2273], ["Si", 0.1667, 0.3333, 0.2273], ["Si", 0.3333, 0.6667, 0.2273], ["Si", 0.3333, 0.1667, 0.2273], ["Si", 0.5, 0.5, 0.2273], ["Si", 0.6667, 0.8333, 0.2273], ["Si", 0.5, 1.0, 0.2273], ["Si", 0.6667, 0.3333, 0.2273], ["Si", 0.8333, 0.6667, 0.2273], ["Si", 0.8333, 0.1667, 0.2273], ["C", 0.1667, 0.6667, 0.2415], ["C", 0.3333, 0.0, 0.2415], ["C", 0.1667, 0.1667, 0.2415], ["C", 0.3333, 0.5, 0.2415], ["C", 0.5, 0.8333, 0.2415], ["C", 0.5, 0.3333, 0.2415], ["C", 0.6667, 0.6667, 0.2415], ["C", 0.8333, 0.0, 0.2415], ["C", 0.6667, 0.1667, 0.2415], ["C", 0.8333, 0.5, 0.2415], ["C", 0.0, 0.8333, 0.2415], ["C", 0.0, 0.3333, 0.2415], ["H", 0.1667, 0.6667, 0.2656], ["H", 0.3333, 0.0, 0.2656], ["H", 0.1667, 0.1667, 0.2656], ["H", 0.3333, 0.5, 0.2656], ["H", 0.5, 0.8333, 0.2656], ["H", 0.5, 0.3333, 0.2656], ["H", 0.6667, 0.6667, 0.2656], ["H", 0.8333, 0.0, 0.2656], ["H", 0.6667, 0.1667, 0.2656], ["H", 0.8333, 0.5, 0.2656], ["H", 0.0, 0.8333, 0.2656], ["H", 0.0, 0.3333, 0.2656], ["O", 0.4784, 0.4213, 0.729], ["O", 0.6456, 0.0648, 0.9002], ["La", 0.7196, 0.2689, 0.7962], ["Zr", 0.3181, 0.9968, 0.6854], ["O", 0.9874, 0.5025, 0.7838], ["Zr", 0.0232, 0.9301, 0.7509], ["O", 0.1746, 0.3267, 0.9604], ["O", 0.1584, 0.8301, 0.9643], ["O", 0.831, 0.9011, 0.7717], ["O", 0.0049, 0.659, 0.8367], ["O", 0.3426, 0.8411, 0.7055], ["O", 0.6336, 0.7356, 0.7111], ["O", 0.946, 0.1792, 0.7851], ["O", 0.8592, 0.1662, 0.6559], ["Zr", 0.1551, 0.5418, 0.685], ["O", 0.8311, 0.1629, 0.9619], ["O", 0.662, 0.8351, 0.6559], ["O", 0.3309, 0.1682, 0.6569], ["O", 0.7433, 0.4615, 0.7087], ["O", 0.0201, 0.606, 0.9069], ["Zr", 0.8897, 0.5785, 0.7424], ["La", 0.7159, 0.7676, 0.9174], ["O", 0.5497, 0.7552, 0.879], ["Zr", 0.839, 0.2058, 0.8759], ["Zr", 0.3694, 0.3308, 0.9309], ["O", 0.4851, 0.2436, 0.9096], ["O", 0.6325, 0.9924, 0.7805], ["O", 0.9981, 0.7608, 0.7731], ["La", 0.3912, 0.911, 0.7577], ["O", 0.1679, 0.954, 0.8523], ["Zr", 0.9873, 0.159, 0.9356], ["O", 0.1718, 0.1492, 0.9118], ["O", 0.9102, 0.0122, 0.7143], ["O", 0.4995, 0.0097, 0.9639], ["O", 0.653, 0.3307, 0.6551], ["Zr", 0.7831, 0.0479, 0.7476], ["Zr", 0.3436, 0.2239, 0.7476], ["O", 0.1744, 0.3555, 0.6552], ["O", 0.8881, 0.8971, 0.8394], ["O", 0.4941, 0.997, 0.658], ["Zr", 0.5983, 0.1605, 0.9335], ["O", 0.1879, 0.2082, 0.7183], ["La", 0.4254, 0.5515, 0.8519], ["La", 0.491, 0.6076, 0.7569], ["O", 0.824, 0.6802, 0.6556], ["O", 0.1939, 0.4647, 0.8196], ["Zr", 0.7512, 0.9338, 0.8141], ["O", 0.0223, 0.3325, 0.7027], ["Zr", 0.0519, 0.0467, 0.8693], ["Zr", 0.1644, 0.6418, 0.8119], ["O", 0.3338, 0.664, 0.9634], ["O", 0.4515, 0.1568, 0.7791], ["Zr", 0.1316, 0.2557, 0.81], ["Zr", 0.8446, 0.5151, 0.9338], ["La", 0.1986, 0.5518, 0.9249], ["O", 0.6726, 0.8327, 0.9618], ["Zr", 0.6338, 0.3569, 0.8727], ["O", 0.3405, 0.5973, 0.712], ["La", 0.8106, 0.6584, 0.8143], ["O", 0.3544, 0.4603, 0.9018], ["O", 0.8291, 0.6595, 0.9619], ["O", 0.7122, 0.5423, 0.9031], ["O", 0.8813, 0.0295, 0.8996], ["O", 0.8092, 0.2506, 0.7454], ["O", 0.1744, 0.8512, 0.6559], ["O", 0.2984, 0.3682, 0.7746], ["O", 0.2285, 0.9915, 0.7311], ["O", 0.0592, 0.5772, 0.7214], ["O", 0.7015, 0.053, 0.8408], ["La", 0.745, 0.2372, 0.6919], ["O", 0.6012, 0.7236, 0.8109], ["O", 0.6811, 0.3376, 0.9631], ["O", 0.4945, 0.1654, 0.8449], ["O", 0.2507, 0.6912, 0.8583], ["O", 0.2837, 0.9013, 0.9041], ["O", 0.3249, 0.1507, 0.9621], ["O", 0.5037, 0.498, 0.6559], ["O", 0.0084, 0.8622, 0.9012], ["O", 0.6061, 0.4828, 0.8437], ["O", 0.1676, 0.088, 0.7838], ["O", 0.7288, 0.4906, 0.7748], ["O", 0.9167, 0.763, 0.719], ["Zr", 0.4948, 0.7927, 0.6889], ["Zr", 0.1048, 0.7592, 0.8752], ["O", 0.3322, 0.673, 0.655], ["O", 0.6225, 0.9836, 0.7163], ["O", 0.9877, 0.9928, 0.6567], ["O", 0.7911, 0.339, 0.849], ["Zr", 0.3153, 0.0784, 0.8193], ["La", 0.1005, 0.4167, 0.7529], ["La", 0.4702, 0.9194, 0.8659], ["O", 0.2988, 0.879, 0.8093], ["O", 0.0104, 0.3128, 0.9065], ["O", 0.4904, 0.4779, 0.962], ["O", 0.0099, 0.0015, 0.9618], ["Zr", 0.5496, 0.3937, 0.6883], ["O", 0.7678, 0.3285, 0.9072], ["O", 0.2447, 0.2131, 0.8407], ["O", 0.0018, 0.5034, 0.6546], ["Zr", 0.0619, 0.1836, 0.6837], ["Zr", 0.1759, 0.9647, 0.9328], ["Zr", 0.8181, 0.8147, 0.6856], ["O", 0.4759, 0.1891, 0.708], ["O", 0.9929, 0.1874, 0.8486], ["O", 0.2979, 0.666, 0.7739], ["O", 0.9976, 0.4988, 0.9625]]}, "definitions": "The barrier for holes is the channel's valence edge less the insulator's, and that for electrons is the insulator's conduction edge less the channel's. By our own rule, the glass's valence edge passes over one filled level for every 20 anions, which in oxides usually puts it 0.2 to 0.7 eV under the highest, and with nitrogen can put it further. Its conduction edge passes over up to as many empty levels that are spread over fewer than ten atoms.", "run_times": ["r²SCAN and HSE06 on the channel's crystal (8 atoms): 8 s on 16 vCPUs (Intel Xeon).", "melt, quench and vibrations of the glass with PET-MAD, 6 runs (97 atoms): 1,274 to 2,112 s each on 4 vCPUs (AMD EPYC, Intel Xeon).", "r²SCAN relaxation of the glass in the DFT code, 6 runs (97 atoms): 145 to 419 s each on 16 vCPUs (AMD EPYC).", "levels of the glass in the DFT code, once with HSE06 and twice with dielectric-dependent PBE0, 6 runs (97 atoms): 240 to 477 s each on 16 vCPUs (AMD EPYC, Intel Xeon).", "melt and quench of the insulator on the channel with PET-MAD, 10 runs (274 atoms): 1,024 to 1,807 s each on 16 vCPUs (AMD EPYC).", "r²SCAN relaxation of the stack in the DFT code, 10 runs (370 atoms): 224 to 749 s each on 16 vCPUs (AMD EPYC, Intel Xeon)."]}